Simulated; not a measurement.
{"material": "amorphous Si₇₆B₂₄ oxynitride with 50% N", "nominal_atomic_percent": {"B": 9.58, "N": 30.03, "O": 30.03, "Si": 30.35}, "how_its_cells_were_made": "The learned potential PET-MAD-S 1.6 cooled 6 melts of about 98 atoms (starting temperature 4100 to 4400 K) at 110 to 120 K/ps, with its pressure corrected to DFT's, to 45% of their starting temperature, and then to 300 K in a few ps. VASP, in r²SCAN+rVV10 without spin, then relaxed each glass's atoms and volume at 0 K. Springs kept the hot anions from pairing. So fast a quench leaves more disorder than a real glass has, and the composition may really crystallise or unmix.", "caution": "Some of these results are doubtful; see the notes after them.", "cell": "Number 6 of 6. One cell's values scatter about the glass's.", "atoms_in_the_cell": {"B": 10, "N": 30, "O": 30, "Si": 30}, "structure": {"method": "A learned potential's quench, last relaxed in r²SCAN+rVV10 by our DFT code.", "cubic_cell_side_angstrom": 10.435, "positions_angstrom": {"B": [[6.63, 9.4, 5.63], [8.98, 1.35, 5.64], [1.94, 3.98, 0.58], [8.37, 5.85, 4.76], [9.38, 3.12, 8.96], [0.18, 8.45, 8.23], [6.35, 4.07, 1.11], [8.34, 8.84, 9.05], [0.52, 3.95, 2.51], [7.32, 10.18, 2.55]], "N": [[4.98, 1.64, 6.08], [2.95, 3.64, 6.14], [7.58, 5.27, 3.72], [4.46, 9.51, 0.67], [7.26, 8.5, 9.97], [3.23, 7.86, 6.28], [9.51, 4.47, 9.25], [1.59, 6.42, 8.13], [7.86, 8.62, 5.48], [10.43, 8.13, 6.82], [2.05, 9.08, 2.21], [8.32, 9.78, 7.95], [1.29, 5.81, 5.37], [7.58, 4.81, 0.95], [7.59, 8.73, 2.68], [8.8, 1.96, 8.92], [5.5, 4.27, 2.34], [1.49, 9.06, 8.52], [6.33, 3.39, 10.25], [5.58, 9.33, 6.66], [5.81, 7.58, 1.28], [1.77, 7.71, 0.21], [5.77, 4.32, 5.7], [6.12, 1.06, 8.53], [7.76, 1.61, 6.36], [2.13, 0.27, 10.38], [1.23, 3.58, 3.74], [0.75, 0.94, 3.07], [9.37, 6.81, 4.22], [4.23, 7.81, 8.9]], "O": [[1.57, 8.07, 4.54], [5.75, 6.72, 6.87], [2.84, 10.25, 4.58], [3.51, 4.95, 3.86], [7.04, 5.02, 8.31], [8.39, 0.62, 2.46], [4.67, 3.32, 8.12], [6.02, 10.42, 2.31], [1.24, 1.78, 5.68], [3.13, 4.06, 1.23], [4.22, 1.82, 10.3], [0.83, 3.55, 1.24], [9.61, 8.23, 9.17], [1.14, 6.47, 2.6], [1.74, 1.65, 8.13], [3.66, 0.07, 8.03], [3.38, 0.97, 2.26], [9.68, 0.2, 5.86], [9.4, 2.24, 4.68], [3.57, 6.48, 1.84], [8.11, 5.7, 6.08], [8.78, 6.89, 1.47], [0.68, 3.85, 7.41], [6.61, 2.53, 3.97], [10.21, 9.8, 1.0], [6.53, 10.43, 4.72], [4.39, 8.48, 3.62], [9.91, 9.22, 3.6], [1.84, 4.39, 9.73], [9.77, 4.59, 2.63]], "Si": [[7.7, 4.43, 9.7], [6.66, 5.4, 6.77], [3.94, 4.94, 2.29], [3.64, 0.58, 0.69], [2.43, 7.65, 9.09], [6.46, 1.54, 5.23], [9.9, 10.4, 2.49], [3.14, 8.65, 4.74], [2.25, 4.5, 4.8], [8.48, 5.44, 2.21], [0.75, 4.93, 8.64], [4.59, 3.28, 6.48], [6.29, 4.14, 3.95], [5.17, 8.95, 2.19], [0.63, 6.77, 4.1], [7.76, 1.0, 8.0], [8.61, 8.32, 3.96], [5.35, 2.4, 9.32], [2.24, 7.39, 1.8], [4.71, 7.9, 7.21], [9.12, 9.23, 6.51], [2.18, 0.2, 8.69], [5.04, 0.42, 7.3], [7.49, 7.85, 1.17], [1.71, 2.7, 6.91], [1.32, 9.36, 0.63], [5.37, 8.36, 10.2], [2.26, 0.11, 3.08], [1.54, 7.14, 6.49], [0.54, 2.13, 4.28]]}}, "density": {"method": "The volume that VASP's r²SCAN+rVV10 gave after the learned potential's quench.", "known_error": "It was 4% from the measured density (root mean square) in 45 oxide glasses and dense films.", "g_per_cm3": 2.7}, "thermal_conductivity": {"method": "Calculated by the harmonic theory of Allen and Feldman, in r²SCAN+rVV10 without spin, by our plane-wave PAW DFT code. That relaxed the cell's atoms again at its volume, to 0.003 eV/Å, and found its force constants by perturbation theory, at 500 eV and Γ. They were interpolated to 4×4×4 wavevectors, with the long-ranged forces of the Born charges. A mode's diffusivity sums its couplings to the others by the heat flux, and we gave that sum's delta function a Gaussian's standard deviation of 1.9 meV, which is four spacings of the lower half of the modes. The modes have Bose–Einstein statistics, and the structure is frozen at every temperature. Anharmonicity, the long free paths of sound waves, any electrons' heat and a film's interfaces are left out.", "known_error": "It usually reads low, and it failed its check on films. For about 55 bulk oxide glasses at room temperature, it gave a median 0.8 of the measured value, and 0.65 to 1.1 for eight in ten. About a quarter of those were measured as diffusivities, which we multiplied by our own heat capacities. For 19 oxide and nitride films the median was 0.8 too, but that range was 0.5 to 1.6, and it predicted the changes between one laboratory's films no better than assuming none. In–Zn and In–Ga–Zn oxides read 0.45 to 0.75, and no oxide of Hf or Zr could be checked. Other temperatures are nearly unchecked, and the cold values can be much lower still, as Si₃N₄'s was at 100 K.", "at_300_k_w_per_m_k": 1.09, "along_x_y_and_z_at_300_k_w_per_m_k": [1.12, 0.864, 1.27], "by_temperature_w_per_m_k": {"100 K": 0.428, "150 K": 0.663, "200 K": 0.843, "250 K": 0.981, "300 K": 1.09, "400 K": 1.23, "500 K": 1.32, "600 K": 1.38}}, "dielectric_response": {"method": "Perturbation theory in r²SCAN+rVV10 by our DFT code, on a shifted 2×2×2 mesh, with the ions' part from the harmonic modes at Γ. One soft mode can dominate that part in a cell.", "known_error": "These weren't themselves checked against measurements. In 356 oxide cells both constants were a median 2% above those of a method in VASP, whose static constant erred by about 25% against measured oxides. That one was 1.6 to 1.8 times too high for five of nine films with much La or Zr, and only 0.4 to 0.6 of the four highest measured constants, those of Nb₂O₅, SrTa₂O₆, LaLuO₃ and a bismuth borate.", "electronic_dielectric_constant": 3.17, "static_dielectric_constant": 6.6, "mean_born_charges_e": {"B": 2.11, "N": -2.17, "O": -1.83, "Si": 3.3}}, "notes_on_the_results": {"caution": ["In this cell, as last relaxed in r²SCAN+rVV10 by our DFT code, boron has only two neighbours within 2 Å at 1 of 10 sites. The learned potential's fast quench often leaves such atoms, which a real glass needn't have. In r²SCAN+rVV10, cells with them typically have a harmonic mode at 1,800 to 2,100 cm⁻¹, which cells without them lack."]}, "run_times": ["r²SCAN+rVV10 relaxation, perturbation theory with a field and Allen–Feldman sums in our DFT code (100 atoms): 363 s on 16 vCPUs (AMD EPYC)."]}